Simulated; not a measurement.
{"formula": "ScTi2Ga4", "space_group": "I4/mmm", "property": "surface energy and work function", "of": {"face": "(1 0 0)", "termination": "2 Ga, with ScTi2 at 1.30 Å beneath it as cut"}, "method": {"name": "r²SCAN on a slab", "program": "our DFT code", "known_error": "In our r²SCAN tests on four faces of Fe and Ni, work functions were 0.25 to 1.0 eV too low, and Fe's mean surface energy matched measurement; other magnets' are untested."}, "notes": ["Those differ slightly, which adds to the error of any difference between the runs, and can by itself fail a check.", "The slab was started in the crystal's magnetic order, and no other was tried at the face.", "The surface stress is rough: in our test on one face of a metal, it went from 0.8 to 1.9 N/m with the mesh and the thickness.", "The moments are sizes, for each element's outermost atoms, however deep those lie. Each is within a sphere whose radius is about 0.4 of its atom's shortest bond, so a change in that bond at the face changes the value by that alone.", "The cut breaks 22.2 Ti–Ga (2.73 Å), 11.1 Ga–Ga (2.91 Å), 11.1 Sc–Ga (2.79 Å) and 11.1 Sc–Ti (3.55 Å) bonds per nm², for the two new faces together.", "The slab is bare and stoichiometric. A learned potential (PET-OMat) chose its cut and starting positions, from which r²SCAN relaxed it. A reconstruction may have been missed, and no other thickness was tried.", "The remaining notes are on the crystal's structure and ground state.", "r²SCAN can give a metal moments that are too large, or that the real one lacks, and can choose the wrong order."], "structure": {"cell": {"a": 6.546, "c": 5.494}, "sites": [["Sc", "2a", 0, 0, 0], ["Ti", "4d", 0, 0.5, 0.25], ["Ga", "8h", 0.3017, 0.3017, 0]], "relaxed_in": "r²SCAN", "starting_structure": "a calculated one from the Materials Project", "slab": {"atoms": 28, "thickness_A": 13.1, "surface_cell": {"a": 5.49, "b": 6.55, "gamma": 90.0}}}, "values": {"surface_energy_J_per_m2": 1.78, "work_function_eV": 4.6, "tensile_surface_stress_averaged_over_directions_N_per_m": 2.6, "outer_atoms_move_out_from_slab_middle_A": {"Ga": -0.03}, "moment_within_spheres_of_topmost_atoms_μB": {"Ti": 0.41}, "their_moment_within_spheres_in_the_crystal_μB": {"Ti": 0.66}}, "ground_state": {"method": "r²SCAN", "program": "our DFT code", "energy_above_hull_meV_per_atom": 0, "magnetic_order": "antiferromagnetic"}, "repeats": [{"of": "a slab", "report": ["VASP repeated this slab, with its atoms where our DFT code left them. Its figures, with our DFT code's in brackets, are: surface energy 1.78 J/m² (1.78 J/m²); surface stress 2.6 N/m (2.6 N/m); work function 4.61 eV (4.60 eV).", "Its runs were for 2 slabs together."]}], "run_times": {"this_property": ["The learned potential PET-OMat, first guess at the structure, which DFT may not use (14 atoms): 6 s on 4 vCPUs (Intel Xeon).", "The learned potential PET-OMat, screening and relaxations of candidate slabs, 4 runs: from 53 s (at most 96 atoms, 1 face) to 3.4 min (at most 96 atoms, 11 faces) on 16 vCPUs (AMD EPYC), summing to 6.8 min.", "Our DFT code, r²SCAN relaxation in a fixed cell (42 atoms, 30 k-points, spin-polarised, cell with vacuum, 3 steps): 5.3 min on 16 vCPUs (AMD EPYC).", "Our DFT code, r²SCAN single point, 6 runs (spin-polarised): from 67 s (14 atoms, 1,008 k-points) to 3.9 min (42 atoms, 60 k-points, cell with vacuum) on 16 vCPUs (AMD EPYC), summing to 12 min.", "Our DFT code, r²SCAN relaxation in a fixed cell, 2 runs (spin-polarised, cell with vacuum): 71 s (28 atoms, 42 k-points, 5 steps) and 1.9 min (42 atoms, 28 k-points, 4 steps) on 16 vCPUs (AMD EPYC).", "Together these used 7.2 vCPU-hours.", "These runs were for 3 cuts of its faces together."]}}